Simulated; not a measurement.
{"formula": "MnSeO4·H2O", "space_group": "C2/c", "property": "altermagnetism and spin splitting", "method": {"name": "r²SCAN+U (U = 1.7 eV on Mn)", "program": "dft", "known_error": "Its classing of a given order agreed with a second analysis for all 137 antiferromagnets in our tests, so it is as sure as the calculated order and structure."}, "notes": ["The remaining notes are on the crystal's structure and ground state.", "In our tests on oxides of divalent Mn or Ni, the gap in r²SCAN with a U was mostly too narrow, by up to 1.8 eV.", "r²SCAN+U can choose the wrong magnetic order, or give one to a crystal that really has none."], "structure": {"cell": {"a": 7.106, "b": 8.265, "c": 7.884, "beta": 116.13}, "sites": [["Mn", "4c", 0.25, 0.25, 0], ["H", "8f", 0.0834, 0.0411, 0.7076], ["Se", "4e", 0, 0.4137, 0.25], ["O", "4e", 0, 0.8886, 0.25], ["O", "8f", 0.0119, 0.3017, 0.0836], ["O", "8f", 0.2109, 0.4695, 0.8408]], "relaxed_in": "r²SCAN+U (U = 1.7 eV on Mn)", "starting_structure": "a calculated one from the Materials Project"}, "values": {"is_altermagnet": false, "largest_spin_moment_within_a_sphere_μB": 4.22, "best_other_order_less_best_altermagnet_meV_per_magnetic_atom": -3.3}, "ground_state": {"method": "r²SCAN+U", "program": "dft", "energy_above_hull_meV_per_atom": 22, "magnetic_order": "antiferromagnetic"}, "notes_on_the_results": {"notes": ["In the calculated order, spins are opposed in all of the Mn–Mn pairs at 3.98 Å and in all at 5.45 Å. The real crystal's pattern can be another.", "It isn't an altermagnet, since a translation takes one spin's atoms to the other's, which makes the two spins' bands the same at every k-point. Of the orders that were searched, the best altermagnet lies 3.3 meV per Mn higher. That compares the best order of each sort on the structure and k-points of the search's rougher runs, and so leaves out what each gains by relaxing."]}}